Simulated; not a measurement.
{"series": "A free film of Hf0.5Zr0.5O2 with faces that come from the fluorite cube's {110}, 8 layers of cations thick, at its crystal's own lattice, with 1 × (3 O replaced by 2 N) on each face of the cell", "what_changes": "the phase and its face", "about": "These values are gathered from the members' own records, and the series may have further members that aren't given here. A pair of members is compared in the methods that have both. The methods disagree on it if two put it in opposite orders, each by more than any stated margin, and it's otherwise too close to tell if one is within that margin. Signs are counted likewise. A percentage is null where the mean size is within the margin. Agreement between methods doesn't show that they're right.", "quantities": [{"quantity": "the mean surface energy of its two faces, against free NH3 and H2O at 0 K, in J/m²", "methods_and_checks": ["Single points, in VASP unless another code is named, on r²SCAN+rVV10 structures that the learned potential PET-MAD searched, at 0 K with static nuclei. One-shot HSE06 is HSE06's energy and levels on r²SCAN+rVV10's orbitals, without self-consistency. It hasn't been checked against measurements. A search with twice the effort, from another seed, found a lower form, by over 0.02 J/m², in 3 of 34 films with an ending or moved ions that keep their phase. The largest gain was 0.09 J/m², or 8% of their mean surface energy. The records give the forms so found, but a film with no such start may have missed as much."], "members": [{"member": "monoclinic (P2₁/c), (-101)", "r²SCAN+rVV10": 3.864, "r²SCAN": 3.585, "PBEsol": 3.25, "LDA": 3.668, "one-shot HSE06": 3.225, "HSE06": 3.222}, {"member": "monoclinic (P2₁/c), (011)", "r²SCAN+rVV10": 3.994, "r²SCAN": 3.727, "PBEsol": 3.398, "LDA": 3.779, "one-shot HSE06": 3.414, "HSE06": 3.411}, {"member": "monoclinic (P2₁/c), (110)", "r²SCAN+rVV10": 3.93, "r²SCAN": 3.649, "PBEsol": 3.328, "LDA": 3.736, "one-shot HSE06": 3.324, "HSE06": 3.321}, {"member": "polar orthorhombic (Pca2₁), (011)", "note": "Its faces have over 11 μC/cm² of uncancelled charge. The bare film that its change counts from is only metastable, 0.35 J/m² over one that has left the phase, in r²SCAN+rVV10."}, {"member": "polar orthorhombic (Pca2₁), (101)", "note": "It has left its phase, as it was cut. The bare film that its change counts from is only metastable, 0.21 J/m² over one that has left the phase, in r²SCAN+rVV10."}, {"member": "polar orthorhombic (Pca2₁), (110)", "r²SCAN+rVV10": 3.973, "r²SCAN": 3.683, "PBEsol": 3.365, "LDA": 3.757, "one-shot HSE06": 3.36, "HSE06": 3.356}, {"member": "tetragonal (P4₂/nmc), (100)", "note": "A film that we count as having left this phase is 0.16 J/m² lower in r²SCAN+rVV10. Any faces with which it leaves its phase are passed over, so its faces needn't be those that it has at other thicknesses. The bare film that its change counts from is only metastable, 0.30 J/m² over one that has left the phase, in r²SCAN+rVV10.", "r²SCAN+rVV10": 3.85, "r²SCAN": 3.564, "PBEsol": 3.262, "LDA": 3.664, "one-shot HSE06": 3.266, "HSE06": 3.265}, {"member": "tetragonal (P4₂/nmc), (112)", "note": "A film that we count as having left this phase is 0.15 J/m² lower in r²SCAN+rVV10. Any faces with which it leaves its phase are passed over, so its faces needn't be those that it has at other thicknesses.", "r²SCAN+rVV10": 3.918, "r²SCAN": 3.625, "PBEsol": 3.319, "LDA": 3.729, "one-shot HSE06": 3.309, "HSE06": 3.309}], "agreement": {"margin": 0.02, "all methods": {"on_each_member's_sign": {"agree": 6, "disagree": 0}, "on_each_pair's_order": {"agree": 13, "disagree": 1, "too_close_to_tell": 1}}, "r²SCAN against r²SCAN+rVV10": {"on_each_member's_sign": {"agree": 6, "disagree": 0}, "on_each_pair's_order": {"agree": 13, "disagree": 0, "too_close_to_tell": 2}, "mean_difference": -0.283, "mean_absolute_difference_as_percent_of_the_mean_size": 7.2, "mean_absolute_difference_in_changes_between_members_as_percent_of_their_mean_size": 15.9}, "PBEsol against r²SCAN+rVV10": {"on_each_member's_sign": {"agree": 6, "disagree": 0}, "on_each_pair's_order": {"agree": 13, "disagree": 0, "too_close_to_tell": 2}, "mean_difference": -0.601, "mean_absolute_difference_as_percent_of_the_mean_size": 15.3, "mean_absolute_difference_in_changes_between_members_as_percent_of_their_mean_size": 16.0}, "LDA against r²SCAN+rVV10": {"on_each_member's_sign": {"agree": 6, "disagree": 0}, "on_each_pair's_order": {"agree": 13, "disagree": 0, "too_close_to_tell": 2}, "mean_difference": -0.199, "mean_absolute_difference_as_percent_of_the_mean_size": 5.1, "mean_absolute_difference_in_changes_between_members_as_percent_of_their_mean_size": 21.7}, "one-shot HSE06 against r²SCAN+rVV10": {"on_each_member's_sign": {"agree": 6, "disagree": 0}, "on_each_pair's_order": {"agree": 13, "disagree": 0, "too_close_to_tell": 2}, "mean_difference": -0.605, "mean_absolute_difference_as_percent_of_the_mean_size": 15.4, "mean_absolute_difference_in_changes_between_members_as_percent_of_their_mean_size": 36.4}, "HSE06 against r²SCAN+rVV10": {"on_each_member's_sign": {"agree": 6, "disagree": 0}, "on_each_pair's_order": {"agree": 13, "disagree": 0, "too_close_to_tell": 2}, "mean_difference": -0.608, "mean_absolute_difference_as_percent_of_the_mean_size": 15.5, "mean_absolute_difference_in_changes_between_members_as_percent_of_their_mean_size": 36.9}}}, {"quantity": "the film's energy over the compound's usual crystal, against free NH3 and H2O at 0 K, in meV per cation", "methods_and_checks": ["Single points, in VASP unless another code is named, on r²SCAN+rVV10 structures that the learned potential PET-MAD searched, at 0 K with static nuclei. One-shot HSE06 is HSE06's energy and levels on r²SCAN+rVV10's orbitals, without self-consistency. It hasn't been checked against measurements. A search with twice the effort, from another seed, found a lower form, by over 0.02 J/m², in 3 of 34 films with an ending or moved ions that keep their phase. The largest gain was 0.09 J/m², or 8% of their mean surface energy. The records give the forms so found, but a film with no such start may have missed as much."], "members": [{"member": "monoclinic (P2₁/c), (-101)", "r²SCAN+rVV10": 1056.3, "r²SCAN": 979.8, "PBEsol": 888.4, "LDA": 1002.5, "one-shot HSE06": 881.5, "HSE06": 880.7}, {"member": "monoclinic (P2₁/c), (011)", "r²SCAN+rVV10": 1171.3, "r²SCAN": 1093.1, "PBEsol": 996.7, "LDA": 1108.4, "one-shot HSE06": 1001.4, "HSE06": 1000.4}, {"member": "monoclinic (P2₁/c), (110)", "r²SCAN+rVV10": 1171.6, "r²SCAN": 1087.8, "PBEsol": 991.9, "LDA": 1113.8, "one-shot HSE06": 990.7, "HSE06": 989.9}, {"member": "polar orthorhombic (Pca2₁), (011)", "note": "Its faces have over 11 μC/cm² of uncancelled charge. The bare film that its change counts from is only metastable, 0.35 J/m² over one that has left the phase, in r²SCAN+rVV10.", "r²SCAN+rVV10": 1163.2, "r²SCAN": 1090.1, "PBEsol": 999.1, "LDA": 1114.2, "one-shot HSE06": 1000.8, "HSE06": 1000.1}, {"member": "polar orthorhombic (Pca2₁), (101)", "note": "It has left its phase, as it was cut. The bare film that its change counts from is only metastable, 0.21 J/m² over one that has left the phase, in r²SCAN+rVV10.", "r²SCAN+rVV10": 1198.2, "r²SCAN": 1119.4, "PBEsol": 1036.5, "LDA": 1162.0, "one-shot HSE06": 1026.6, "HSE06": 1026.2}, {"member": "polar orthorhombic (Pca2₁), (110)", "r²SCAN+rVV10": 1180.3, "r²SCAN": 1113.2, "PBEsol": 1022.4, "LDA": 1122.9, "one-shot HSE06": 1031.9, "HSE06": 1031.0}, {"member": "tetragonal (P4₂/nmc), (100)", "note": "A film that we count as having left this phase is 0.16 J/m² lower in r²SCAN+rVV10. Any faces with which it leaves its phase are passed over, so its faces needn't be those that it has at other thicknesses. The bare film that its change counts from is only metastable, 0.30 J/m² over one that has left the phase, in r²SCAN+rVV10.", "r²SCAN+rVV10": 1208.8, "r²SCAN": 1145.2, "PBEsol": 1050.8, "LDA": 1144.9, "one-shot HSE06": 1070.7, "HSE06": 1069.1}, {"member": "tetragonal (P4₂/nmc), (112)", "note": "A film that we count as having left this phase is 0.15 J/m² lower in r²SCAN+rVV10. Any faces with which it leaves its phase are passed over, so its faces needn't be those that it has at other thicknesses.", "r²SCAN+rVV10": 1215.7, "r²SCAN": 1151.3, "PBEsol": 1056.3, "LDA": 1151.6, "one-shot HSE06": 1072.6, "HSE06": 1071.6}], "agreement": {"margin": 3.0, "all methods": {"on_each_member's_sign": {"agree": 8, "disagree": 0}, "on_each_pair's_order": {"agree": 21, "disagree": 6, "too_close_to_tell": 1}}, "r²SCAN against r²SCAN+rVV10": {"on_each_member's_sign": {"agree": 8, "disagree": 0}, "on_each_pair's_order": {"agree": 25, "disagree": 0, "too_close_to_tell": 3}, "mean_difference": -73.2, "mean_absolute_difference_as_percent_of_the_mean_size": 6.3, "mean_absolute_difference_in_changes_between_members_as_percent_of_their_mean_size": 17.5}, "PBEsol against r²SCAN+rVV10": {"on_each_member's_sign": {"agree": 8, "disagree": 0}, "on_each_pair's_order": {"agree": 25, "disagree": 1, "too_close_to_tell": 2}, "mean_difference": -165.0, "mean_absolute_difference_as_percent_of_the_mean_size": 14.1, "mean_absolute_difference_in_changes_between_members_as_percent_of_their_mean_size": 18.4}, "LDA against r²SCAN+rVV10": {"on_each_member's_sign": {"agree": 8, "disagree": 0}, "on_each_pair's_order": {"agree": 23, "disagree": 3, "too_close_to_tell": 2}, "mean_difference": -55.6, "mean_absolute_difference_as_percent_of_the_mean_size": 4.8, "mean_absolute_difference_in_changes_between_members_as_percent_of_their_mean_size": 20.8}, "one-shot HSE06 against r²SCAN+rVV10": {"on_each_member's_sign": {"agree": 8, "disagree": 0}, "on_each_pair's_order": {"agree": 23, "disagree": 2, "too_close_to_tell": 3}, "mean_difference": -161.0, "mean_absolute_difference_as_percent_of_the_mean_size": 13.8, "mean_absolute_difference_in_changes_between_members_as_percent_of_their_mean_size": 37.3}, "HSE06 against r²SCAN+rVV10": {"on_each_member's_sign": {"agree": 8, "disagree": 0}, "on_each_pair's_order": {"agree": 23, "disagree": 2, "too_close_to_tell": 3}, "mean_difference": -162.0, "mean_absolute_difference_as_percent_of_the_mean_size": 13.8, "mean_absolute_difference_in_changes_between_members_as_percent_of_their_mean_size": 36.8}}}, {"quantity": "the film's gap, in eV", "methods_and_checks": ["Single points, in VASP unless another code is named, on r²SCAN+rVV10 structures that the learned potential PET-MAD searched, at 0 K with static nuclei. One-shot HSE06 is HSE06's energy and levels on r²SCAN+rVV10's orbitals, without self-consistency. The crystals' ionisation energies in HSE06, one-shot or self-consistent, against 9 from photoemission on oxides and GaN: 7% off on average (our mark is 10%), and 3 are too large in size; the changes between them are 71% off (mark 50%), and 24 of 27 go the right way. This missed our marks. A search with twice the effort, from another seed, found a lower form, by over 0.02 J/m², in 3 of 34 films with an ending or moved ions that keep their phase. The largest gain was 0.09 J/m², or 8% of their mean surface energy. The records give the forms so found, but a film with no such start may have missed as much. One-shot gaps are wider than self-consistent ones by 10% in TiO2, 32% in CeO2, and within 5% of them in our other compounds that had both."], "members": [{"member": "monoclinic (P2₁/c), (-101)", "r²SCAN+rVV10": 3.87, "one-shot HSE06": 4.92, "HSE06": 4.86}, {"member": "monoclinic (P2₁/c), (011)", "r²SCAN+rVV10": 3.78, "one-shot HSE06": 4.65, "HSE06": 4.53}, {"member": "monoclinic (P2₁/c), (110)", "r²SCAN+rVV10": 3.06, "one-shot HSE06": 3.96, "HSE06": 3.88}, {"member": "polar orthorhombic (Pca2₁), (011)", "note": "Its faces have over 11 μC/cm² of uncancelled charge. The bare film that its change counts from is only metastable, 0.35 J/m² over one that has left the phase, in r²SCAN+rVV10.", "r²SCAN+rVV10": 2.6, "one-shot HSE06": 3.55, "HSE06": 3.44}, {"member": "polar orthorhombic (Pca2₁), (101)", "note": "It has left its phase, as it was cut. The bare film that its change counts from is only metastable, 0.21 J/m² over one that has left the phase, in r²SCAN+rVV10.", "r²SCAN+rVV10": 3.83, "one-shot HSE06": 4.8, "HSE06": 4.68}, {"member": "polar orthorhombic (Pca2₁), (110)", "r²SCAN+rVV10": 3.47, "one-shot HSE06": 4.43, "HSE06": 4.33}, {"member": "tetragonal (P4₂/nmc), (100)", "note": "A film that we count as having left this phase is 0.16 J/m² lower in r²SCAN+rVV10. Any faces with which it leaves its phase are passed over, so its faces needn't be those that it has at other thicknesses. The bare film that its change counts from is only metastable, 0.30 J/m² over one that has left the phase, in r²SCAN+rVV10.", "r²SCAN+rVV10": 3.49, "one-shot HSE06": 4.43, "HSE06": 4.36}, {"member": "tetragonal (P4₂/nmc), (112)", "note": "A film that we count as having left this phase is 0.15 J/m² lower in r²SCAN+rVV10. Any faces with which it leaves its phase are passed over, so its faces needn't be those that it has at other thicknesses.", "r²SCAN+rVV10": 3.72, "one-shot HSE06": 4.65, "HSE06": 4.54}], "agreement": {"margin": 0.05, "all methods": {"on_each_member's_sign": {"agree": 8, "disagree": 0}, "on_each_pair's_order": {"agree": 24, "disagree": 0, "too_close_to_tell": 4}}, "one-shot HSE06 against r²SCAN+rVV10": {"on_each_member's_sign": {"agree": 8, "disagree": 0}, "on_each_pair's_order": {"agree": 24, "disagree": 0, "too_close_to_tell": 4}, "mean_difference": 0.946, "mean_absolute_difference_as_percent_of_the_mean_size": 27.2, "mean_absolute_difference_in_changes_between_members_as_percent_of_their_mean_size": 12.3}, "HSE06 against r²SCAN+rVV10": {"on_each_member's_sign": {"agree": 8, "disagree": 0}, "on_each_pair's_order": {"agree": 24, "disagree": 0, "too_close_to_tell": 4}, "mean_difference": 0.85, "mean_absolute_difference_as_percent_of_the_mean_size": 24.4, "mean_absolute_difference_in_changes_between_members_as_percent_of_their_mean_size": 14.8}}}, {"quantity": "the crystal's ionisation energy through the film's faces, as their mean, in eV", "methods_and_checks": ["Single points, in VASP unless another code is named, on r²SCAN+rVV10 structures that the learned potential PET-MAD searched, at 0 K with static nuclei. One-shot HSE06 is HSE06's energy and levels on r²SCAN+rVV10's orbitals, without self-consistency. The crystals' ionisation energies in HSE06, one-shot or self-consistent, against 9 from photoemission on oxides and GaN: 7% off on average (our mark is 10%), and 3 are too large in size; the changes between them are 71% off (mark 50%), and 24 of 27 go the right way. This missed our marks. A search with twice the effort, from another seed, found a lower form, by over 0.02 J/m², in 3 of 34 films with an ending or moved ions that keep their phase. The largest gain was 0.09 J/m², or 8% of their mean surface energy. The records give the forms so found, but a film with no such start may have missed as much. One-shot gaps are wider than self-consistent ones by 10% in TiO2, 32% in CeO2, and within 5% of them in our other compounds that had both."], "members": [{"member": "monoclinic (P2₁/c), (-101)", "r²SCAN+rVV10": 6.98, "one-shot HSE06": 7.71, "HSE06": 7.67}, {"member": "monoclinic (P2₁/c), (011)", "r²SCAN+rVV10": 5.33, "one-shot HSE06": 6.07, "HSE06": 5.9}, {"member": "monoclinic (P2₁/c), (110)", "r²SCAN+rVV10": 5.97, "one-shot HSE06": 6.7, "HSE06": 6.59}, {"member": "polar orthorhombic (Pca2₁), (011)", "note": "Its faces have over 11 μC/cm² of uncancelled charge. The bare film that its change counts from is only metastable, 0.35 J/m² over one that has left the phase, in r²SCAN+rVV10."}, {"member": "polar orthorhombic (Pca2₁), (101)", "note": "It has left its phase, as it was cut. The bare film that its change counts from is only metastable, 0.21 J/m² over one that has left the phase, in r²SCAN+rVV10."}, {"member": "polar orthorhombic (Pca2₁), (110)", "r²SCAN+rVV10": 5.84, "one-shot HSE06": 6.6, "HSE06": 6.47}, {"member": "tetragonal (P4₂/nmc), (100)", "note": "A film that we count as having left this phase is 0.16 J/m² lower in r²SCAN+rVV10. Any faces with which it leaves its phase are passed over, so its faces needn't be those that it has at other thicknesses. The bare film that its change counts from is only metastable, 0.30 J/m² over one that has left the phase, in r²SCAN+rVV10.", "r²SCAN+rVV10": 6.24, "one-shot HSE06": 6.94, "HSE06": 6.83}, {"member": "tetragonal (P4₂/nmc), (112)", "note": "A film that we count as having left this phase is 0.15 J/m² lower in r²SCAN+rVV10. Any faces with which it leaves its phase are passed over, so its faces needn't be those that it has at other thicknesses.", "r²SCAN+rVV10": 6.26, "one-shot HSE06": 6.97, "HSE06": 6.85}], "agreement": {"margin": 0.05, "all methods": {"on_each_member's_sign": {"agree": 6, "disagree": 0}, "on_each_pair's_order": {"agree": 14, "disagree": 0, "too_close_to_tell": 1}}, "one-shot HSE06 against r²SCAN+rVV10": {"on_each_member's_sign": {"agree": 6, "disagree": 0}, "on_each_pair's_order": {"agree": 14, "disagree": 0, "too_close_to_tell": 1}, "mean_difference": 0.728, "mean_absolute_difference_as_percent_of_the_mean_size": 11.9, "mean_absolute_difference_in_changes_between_members_as_percent_of_their_mean_size": 4.0}, "HSE06 against r²SCAN+rVV10": {"on_each_member's_sign": {"agree": 6, "disagree": 0}, "on_each_pair's_order": {"agree": 14, "disagree": 0, "too_close_to_tell": 1}, "mean_difference": 0.615, "mean_absolute_difference_as_percent_of_the_mean_size": 10.1, "mean_absolute_difference_in_changes_between_members_as_percent_of_their_mean_size": 7.7}}}, {"quantity": "the energy of the change from the bare film, against free NH3 and H2O at 0 K, in eV for each (3 O replaced by 2 N)", "methods_and_checks": ["Single points, in VASP unless another code is named, on r²SCAN+rVV10 structures that the learned potential PET-MAD searched, at 0 K with static nuclei. One-shot HSE06 is HSE06's energy and levels on r²SCAN+rVV10's orbitals, without self-consistency. It hasn't been checked against measurements. A search with twice the effort, from another seed, found a lower form, by over 0.02 J/m², in 3 of 34 films with an ending or moved ions that keep their phase. The largest gain was 0.09 J/m², or 8% of their mean surface energy. The records give the forms so found, but a film with no such start may have missed as much."], "members": [{"member": "monoclinic (P2₁/c), (-101)", "r²SCAN+rVV10": 4.675, "r²SCAN": 4.498, "PBEsol": 4.039, "LDA": 4.569, "one-shot HSE06": 3.959, "HSE06": 3.961}, {"member": "monoclinic (P2₁/c), (011)", "r²SCAN+rVV10": 4.94, "r²SCAN": 4.835, "PBEsol": 4.316, "LDA": 4.744, "one-shot HSE06": 4.382, "HSE06": 4.379}, {"member": "monoclinic (P2₁/c), (110)", "r²SCAN+rVV10": 5.068, "r²SCAN": 4.943, "PBEsol": 4.476, "LDA": 5.0, "one-shot HSE06": 4.484, "HSE06": 4.487}, {"member": "polar orthorhombic (Pca2₁), (011)", "note": "Its faces have over 11 μC/cm² of uncancelled charge. The bare film that its change counts from is only metastable, 0.35 J/m² over one that has left the phase, in r²SCAN+rVV10.", "r²SCAN+rVV10": 4.236, "r²SCAN": 4.126, "PBEsol": 3.686, "LDA": 4.174, "one-shot HSE06": 3.651, "HSE06": 3.653}, {"member": "polar orthorhombic (Pca2₁), (101)", "note": "It has left its phase, as it was cut. The bare film that its change counts from is only metastable, 0.21 J/m² over one that has left the phase, in r²SCAN+rVV10.", "r²SCAN+rVV10": 4.206, "r²SCAN": 4.037, "PBEsol": 3.643, "LDA": 4.227, "one-shot HSE06": 3.542, "HSE06": 3.553}, {"member": "polar orthorhombic (Pca2₁), (110)", "r²SCAN+rVV10": 4.618, "r²SCAN": 4.505, "PBEsol": 4.077, "LDA": 4.533, "one-shot HSE06": 4.062, "HSE06": 4.059}, {"member": "tetragonal (P4₂/nmc), (100)", "note": "A film that we count as having left this phase is 0.16 J/m² lower in r²SCAN+rVV10. Any faces with which it leaves its phase are passed over, so its faces needn't be those that it has at other thicknesses. The bare film that its change counts from is only metastable, 0.30 J/m² over one that has left the phase, in r²SCAN+rVV10.", "r²SCAN+rVV10": 4.512, "r²SCAN": 4.441, "PBEsol": 3.966, "LDA": 4.242, "one-shot HSE06": 3.987, "HSE06": 3.986}], "agreement": {"margin": 0.03, "all methods": {"on_each_member's_sign": {"agree": 7, "disagree": 0}, "on_each_pair's_order": {"agree": 17, "disagree": 2, "too_close_to_tell": 2}}, "r²SCAN against r²SCAN+rVV10": {"on_each_member's_sign": {"agree": 7, "disagree": 0}, "on_each_pair's_order": {"agree": 19, "disagree": 0, "too_close_to_tell": 2}, "mean_difference": -0.124, "mean_absolute_difference_as_percent_of_the_mean_size": 2.7, "mean_absolute_difference_in_changes_between_members_as_percent_of_their_mean_size": 11.1}, "PBEsol against r²SCAN+rVV10": {"on_each_member's_sign": {"agree": 7, "disagree": 0}, "on_each_pair's_order": {"agree": 19, "disagree": 1, "too_close_to_tell": 1}, "mean_difference": -0.579, "mean_absolute_difference_as_percent_of_the_mean_size": 12.6, "mean_absolute_difference_in_changes_between_members_as_percent_of_their_mean_size": 11.6}, "LDA against r²SCAN+rVV10": {"on_each_member's_sign": {"agree": 7, "disagree": 0}, "on_each_pair's_order": {"agree": 19, "disagree": 0, "too_close_to_tell": 2}, "mean_difference": -0.109, "mean_absolute_difference_as_percent_of_the_mean_size": 2.5, "mean_absolute_difference_in_changes_between_members_as_percent_of_their_mean_size": 28.4}, "one-shot HSE06 against r²SCAN+rVV10": {"on_each_member's_sign": {"agree": 7, "disagree": 0}, "on_each_pair's_order": {"agree": 18, "disagree": 1, "too_close_to_tell": 2}, "mean_difference": -0.598, "mean_absolute_difference_as_percent_of_the_mean_size": 13.0, "mean_absolute_difference_in_changes_between_members_as_percent_of_their_mean_size": 19.6}, "HSE06 against r²SCAN+rVV10": {"on_each_member's_sign": {"agree": 7, "disagree": 0}, "on_each_pair's_order": {"agree": 18, "disagree": 1, "too_close_to_tell": 2}, "mean_difference": -0.597, "mean_absolute_difference_as_percent_of_the_mean_size": 12.9, "mean_absolute_difference_in_changes_between_members_as_percent_of_their_mean_size": 18.6}}}, {"quantity": "the mean surface stress, in N/m", "methods_and_checks": ["Single points, in VASP unless another code is named, on r²SCAN+rVV10 structures that the learned potential PET-MAD searched, at 0 K with static nuclei. One-shot HSE06 is HSE06's energy and levels on r²SCAN+rVV10's orbitals, without self-consistency. It hasn't been checked against measurements. A search with twice the effort, from another seed, found a lower form, by over 0.02 J/m², in 3 of 34 films with an ending or moved ions that keep their phase. The largest gain was 0.09 J/m², or 8% of their mean surface energy. The records give the forms so found, but a film with no such start may have missed as much."], "members": [{"member": "monoclinic (P2₁/c), (-101)", "r²SCAN+rVV10": -0.03}, {"member": "monoclinic (P2₁/c), (011)", "r²SCAN+rVV10": 0.49}, {"member": "monoclinic (P2₁/c), (110)", "r²SCAN+rVV10": 1.05}, {"member": "polar orthorhombic (Pca2₁), (011)", "note": "Its faces have over 11 μC/cm² of uncancelled charge. The bare film that its change counts from is only metastable, 0.35 J/m² over one that has left the phase, in r²SCAN+rVV10."}, {"member": "polar orthorhombic (Pca2₁), (101)", "note": "It has left its phase, as it was cut. The bare film that its change counts from is only metastable, 0.21 J/m² over one that has left the phase, in r²SCAN+rVV10."}, {"member": "polar orthorhombic (Pca2₁), (110)", "r²SCAN+rVV10": -0.07}, {"member": "tetragonal (P4₂/nmc), (100)", "note": "A film that we count as having left this phase is 0.16 J/m² lower in r²SCAN+rVV10. Any faces with which it leaves its phase are passed over, so its faces needn't be those that it has at other thicknesses. The bare film that its change counts from is only metastable, 0.30 J/m² over one that has left the phase, in r²SCAN+rVV10.", "r²SCAN+rVV10": 1.53}, {"member": "tetragonal (P4₂/nmc), (112)", "note": "A film that we count as having left this phase is 0.15 J/m² lower in r²SCAN+rVV10. Any faces with which it leaves its phase are passed over, so its faces needn't be those that it has at other thicknesses.", "r²SCAN+rVV10": 0.49}]}, {"quantity": "the vacuum's level beside the polarisation's negative face, over that beside its positive one, in eV", "methods_and_checks": ["Single points, in VASP unless another code is named, on r²SCAN+rVV10 structures that the learned potential PET-MAD searched, at 0 K with static nuclei. One-shot HSE06 is HSE06's energy and levels on r²SCAN+rVV10's orbitals, without self-consistency. It hasn't been checked against measurements. A search with twice the effort, from another seed, found a lower form, by over 0.02 J/m², in 3 of 34 films with an ending or moved ions that keep their phase. The largest gain was 0.09 J/m², or 8% of their mean surface energy. The records give the forms so found, but a film with no such start may have missed as much."], "members": [{"member": "polar orthorhombic (Pca2₁), (011)", "note": "Its faces have over 11 μC/cm² of uncancelled charge. The bare film that its change counts from is only metastable, 0.35 J/m² over one that has left the phase, in r²SCAN+rVV10.", "r²SCAN+rVV10": 0.58, "r²SCAN": 0.58, "PBEsol": 0.51, "LDA": 0.51}, {"member": "polar orthorhombic (Pca2₁), (101)", "note": "It has left its phase, as it was cut. The bare film that its change counts from is only metastable, 0.21 J/m² over one that has left the phase, in r²SCAN+rVV10.", "r²SCAN+rVV10": -0.07, "r²SCAN": -0.07, "PBEsol": -0.06, "LDA": -0.06}], "agreement": {"margin": 0.05, "all methods": {"on_each_member's_sign": {"agree": 2, "disagree": 0}, "on_each_pair's_order": {"agree": 1, "disagree": 0}}, "r²SCAN against r²SCAN+rVV10": {"on_each_member's_sign": {"agree": 2, "disagree": 0}, "on_each_pair's_order": {"agree": 1, "disagree": 0}, "mean_difference": 0.0, "mean_absolute_difference_as_percent_of_the_mean_size": 0.0, "mean_absolute_difference_in_changes_between_members_as_percent_of_their_mean_size": 0.0}, "PBEsol against r²SCAN+rVV10": {"on_each_member's_sign": {"agree": 2, "disagree": 0}, "on_each_pair's_order": {"agree": 1, "disagree": 0}, "mean_difference": -0.03, "mean_absolute_difference_as_percent_of_the_mean_size": 12.3, "mean_absolute_difference_in_changes_between_members_as_percent_of_their_mean_size": 12.3}, "LDA against r²SCAN+rVV10": {"on_each_member's_sign": {"agree": 2, "disagree": 0}, "on_each_pair's_order": {"agree": 1, "disagree": 0}, "mean_difference": -0.03, "mean_absolute_difference_as_percent_of_the_mean_size": 12.3, "mean_absolute_difference_in_changes_between_members_as_percent_of_their_mean_size": 12.3}}}, {"quantity": "the polar shift in the film's middle, as a percentage of the crystal's", "methods_and_checks": ["Single points, in VASP unless another code is named, on r²SCAN+rVV10 structures that the learned potential PET-MAD searched, at 0 K with static nuclei. One-shot HSE06 is HSE06's energy and levels on r²SCAN+rVV10's orbitals, without self-consistency. It hasn't been checked against measurements. A search with twice the effort, from another seed, found a lower form, by over 0.02 J/m², in 3 of 34 films with an ending or moved ions that keep their phase. The largest gain was 0.09 J/m², or 8% of their mean surface energy. The records give the forms so found, but a film with no such start may have missed as much."], "members": [{"member": "polar orthorhombic (Pca2₁), (011)", "note": "Its faces have over 11 μC/cm² of uncancelled charge. The bare film that its change counts from is only metastable, 0.35 J/m² over one that has left the phase, in r²SCAN+rVV10.", "r²SCAN+rVV10": 64.0}, {"member": "polar orthorhombic (Pca2₁), (101)", "note": "It has left its phase, as it was cut. The bare film that its change counts from is only metastable, 0.21 J/m² over one that has left the phase, in r²SCAN+rVV10."}, {"member": "polar orthorhombic (Pca2₁), (110)", "r²SCAN+rVV10": 79.0}]}]}